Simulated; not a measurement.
{"material": "amorphous SiO₂/largely crystalline HfO₂ with an oxide layer of 75% Ce and 25% Ac", "family": "dipole layers between amorphous silica and largely crystalline hafnia", "design": {"dopant": "Ac", "codopant": "Ce", "share": 75}, "added_cations_1e14_per_cm2": {"Ac": 1.81, "Ce": 5.44}, "method": "Learned potentials made this structure. NEP89 quenched the two films, and PET-MAD relaxed them, and then, with every mass set to 25 u, melted the middle of the stack at 5000 K, held it at 3200 K for 4.5 ps, cooled it to 1400 K in 9 ps and then to 100 K, and relaxed it. r²SCAN at 500 eV (PAW, Γ point, dipole correction) then relaxed it for up to 12 steps, towards 0.12 eV/Å. Atoms tagged 0 stayed where the potentials put them, and those tagged 2 moved as one body. The undoped stacks' and crystalline oxides' values were calculated beforehand in the DFT code, with the same PAW files. A threshold shift is the vacuum step of a blank, which is the same stack with a layer of HfO₂, less this stack's.", "check_against_measurements": "This method missed its check: for six elements, differences between mean shifts were 0.32 V off, where 0.25 was allowed and predicting no change gives 0.44. That supports a large change's direction, and not its size. The other quantities are unchecked. No measured shift was compared for Ac. No measured shift was compared for Ce.", "limits": "There is no silicon channel, gate metal or fixed charge, and the layer was put at the interface by hand. The potentials have no explicit long-range electrostatics. PET-MAD's energies favour large dipoles more than r²SCAN's do, so it probably exaggerates differences between layers. The slab's free faces can set its gap. The melt's height is fixed by an assumed volume for each oxide, which the added thickness mostly repeats.", "note": "This is one small glass. Its step scatters from glass to glass by 0.6 to 1.2 V, depending on the layer, so only the mean of many is a prediction. A state's shares are as the DFT code divides it among the atoms, and another division would give other shares.", "zero_of_the_shifts": "The blank only adds HfO₂ to HfO₂, which should shift nothing, yet its vacuum step lies 0.26 ± 0.05 V from that of the stack with no layer, for an unknown cause. So the zero of these shifts is unsure by about that much, and those from the blank were mostly more negative than the measured ones.", "threshold_shift_of_all_cells_V": {"mean": -0.595, "standard_error": 0.069, "cells": 121, "mean_from_the_stack_with_no_layer": -0.328}, "r2SCAN": {"vacuum_step_hafnia_less_silica_eV": -0.466, "slab_gap_eV": 1.163, "highest_filled_state_shares": {"Si": 0.0, "O": 0.92, "Hf": 0.04, "Ce": 0.03, "Ac": 0.0}, "lowest_empty_state_shares": {"Si": 0.0, "O": 0.03, "Hf": 0.0, "Ce": 0.97, "Ac": 0.0}, "threshold_shift_V": 0.07, "largest_force_left_eV_per_angstrom": 0.084, "dopants": {"Ac": {"effective_coordination_number": 7.26, "oxygen_bond_angstrom": 2.586, "share_of_its_oxygens_on_Si": 0.4, "share_of_its_oxygens_on_Hf": 0.53}, "Ce": {"effective_coordination_number": 4.73, "oxygen_bond_angstrom": 2.224, "share_of_its_oxygens_on_Si": 0.54, "share_of_its_oxygens_on_Hf": 0.46}}, "Si_O_Si_bridges": 35, "oxygens_on_one_Si": 26, "O_O_bonds": 0}, "structure_from_the_learned_potentials": {"cell_angstrom": [10.5, 10.5, 31.0], "elements": "Si O O Si Si Si Si O O Si Si O Si O O O O O O Si O O Si O O O O Si O Si O Si O O O O O O Si O O O Si O Si O Si Si O Si O Si Si O O Si O O O O O O O Si O Si O O O O O O O O O O Hf O O O O O O Hf Hf O Hf Hf Hf Hf O Hf O O Hf Hf Hf O O O O O O Hf Hf O O O O O O O Hf O O Hf O O O O O Hf O Hf O O O O O O O Hf O Hf O Hf Hf O O O Hf O Hf Hf O Ce Ac O O O O Ce O O Ce O O O O Ac O Ce Ce O Ce O O", "tags": "11100111110010101000110110011010100010101011100001110010100110110111010111121121121111111211121121112122112111212211122121112212122112112111221111111111111111111111111", "positions_angstrom": [[8.616, 0.184, 17.071], [3.82, 0.128, 14.7], [4.293, 10.229, 12.23], [3.596, 3.694, 6.82], [5.059, 10.08, 8.64], [2.534, 4.157, 14.482], [9.56, 2.773, 14.654], [0.226, 7.226, 13.413], [8.18, 2.09, 15.204], [0.96, 5.057, 19.831], [6.963, 6.134, 8.407], [6.933, 4.547, 8.698], [9.385, 7.459, 12.524], [4.485, 0.013, 5.43], [8.686, 0.119, 12.161], [4.47, 0.942, 7.944], [5.996, 9.269, 14.054], [0.477, 1.61, 8.087], [4.698, 9.013, 7.492], [1.615, 8.083, 7.279], [8.031, 3.642, 11.048], [10.295, 5.815, 9.534], [4.222, 6.594, 6.773], [10.495, 4.019, 11.493], [9.719, 8.393, 11.258], [10.227, 4.294, 7.429], [6.672, 10.283, 8.806], [4.058, 8.88, 11.373], [0.801, 10.217, 12.406], [5.058, 1.201, 6.427], [3.713, 5.018, 13.638], [3.952, 9.093, 6.028], [10.105, 0.089, 9.933], [4.401, 7.62, 5.492], [2.312, 8.982, 6.07], [0.42, 6.954, 7.206], [4.681, 5.484, 10.101], [8.428, 6.353, 7.705], [4.444, 3.865, 9.925], [5.656, 6.439, 7.515], [8.334, 8.118, 13.564], [4.059, 3.789, 8.368], [5.014, 10.476, 13.641], [3.687, 3.356, 11.255], [7.279, 3.286, 9.647], [4.502, 2.638, 5.976], [7.608, 0.792, 7.908], [0.862, 3.185, 7.904], [8.03, 2.126, 8.779], [5.753, 6.338, 10.951], [2.732, 8.175, 11.858], [0.83, 4.861, 10.387], [9.959, 5.845, 7.946], [2.048, 3.235, 6.804], [5.231, 7.73, 11.65], [10.395, 0.1, 8.341], [6.871, 6.846, 9.869], [1.39, 3.783, 9.331], [3.802, 5.15, 6.172], [4.263, 9.481, 9.889], [0.378, 4.422, 18.469], [8.996, 0.065, 7.478], [7.417, 9.88, 16.378], [9.055, 4.397, 12.058], [0.916, 9.347, 8.08], [10.019, 9.998, 11.423], [5.788, 2.889, 10.163], [6.126, 5.409, 12.23], [6.688, 1.162, 6.592], [1.904, 5.73, 11.156], [2.917, 7.122, 7.688], [8.804, 5.999, 12.09], [3.902, 2.475, 21.399], [8.715, 6.941, 18.683], [9.022, 7.632, 21.742], [6.703, 0.335, 25.57], [1.442, 3.1, 17.288], [1.227, 4.956, 13.985], [8.633, 6.111, 23.93], [0.869, 8.334, 18.604], [6.554, 1.591, 20.764], [9.897, 4.071, 23.189], [3.152, 3.133, 18.609], [9.711, 8.344, 19.779], [2.07, 6.581, 12.941], [10.414, 3.433, 15.858], [4.652, 4.506, 18.865], [5.584, 10.138, 20.685], [0.075, 2.429, 22.078], [5.231, 5.911, 24.44], [6.307, 8.464, 21.751], [5.565, 2.304, 22.582], [6.447, 3.744, 18.451], [3.544, 9.503, 24.398], [8.239, 1.037, 19.843], [10.27, 6.023, 22.635], [7.57, 7.689, 23.224], [2.065, 6.234, 19.61], [2.0, 1.304, 16.384], [4.606, 8.257, 19.738], [6.615, 4.913, 25.414], [2.526, 10.034, 18.933], [0.335, 7.612, 23.694], [5.463, 9.954, 24.38], [2.492, 8.255, 20.071], [4.635, 0.74, 19.152], [7.377, 2.778, 23.48], [3.64, 10.334, 21.481], [9.324, 10.129, 20.873], [3.44, 7.567, 21.959], [1.955, 2.574, 23.315], [0.835, 8.407, 21.151], [2.707, 0.646, 23.143], [6.029, 7.982, 24.55], [6.236, 6.097, 22.709], [5.234, 6.812, 21.097], [4.201, 5.045, 20.769], [6.349, 0.367, 22.763], [4.589, 4.198, 23.417], [10.379, 1.705, 13.814], [3.477, 6.643, 24.942], [2.904, 4.125, 22.363], [8.152, 1.561, 17.831], [2.792, 1.392, 19.914], [8.512, 9.369, 23.841], [9.856, 0.903, 23.285], [9.22, 2.632, 20.594], [8.868, 2.498, 25.52], [7.058, 9.767, 19.385], [1.804, 5.737, 22.908], [4.424, 1.389, 23.966], [8.299, 5.017, 19.038], [4.497, 8.662, 16.784], [8.145, 1.027, 24.401], [5.415, 1.833, 16.514], [10.156, 9.411, 22.65], [8.27, 4.154, 24.615], [10.066, 5.621, 20.541], [1.396, 1.035, 21.391], [6.542, 5.958, 19.716], [2.427, 7.77, 23.698], [1.422, 9.701, 23.446], [0.91, 10.251, 17.605], [6.887, 3.13, 16.458], [5.985, 1.272, 13.504], [9.504, 5.914, 15.47], [6.469, 7.829, 17.831], [2.878, 2.648, 13.964], [1.015, 1.571, 18.666], [4.498, 6.009, 17.636], [1.886, 9.283, 16.154], [5.036, 3.299, 12.972], [7.55, 6.753, 15.836], [3.197, 7.244, 14.614], [4.194, 0.274, 16.999], [6.076, 4.115, 14.912], [0.518, 6.688, 16.391], [8.376, 4.601, 17.145], [2.623, 4.298, 16.104], [5.771, 6.754, 14.243], [9.395, 9.934, 18.351], [8.002, 10.327, 14.085], [1.662, 0.552, 14.206], [1.417, 3.844, 20.869], [2.659, 7.264, 16.6], [9.901, 0.168, 16.062], [8.974, 3.986, 13.657]]}, "structure_after_r2SCAN": {"cell_angstrom": [10.5, 10.5, 31.0], "elements": "Si O O Si Si Si Si O O Si Si O Si O O O O O O Si O O Si O O O O Si O Si O Si O O O O O O Si O O O Si O Si O Si Si O Si O Si Si O O Si O O O O O O O Si O Si O O O O O O O O O O Hf O O O O O O Hf Hf O Hf Hf Hf Hf O Hf O O Hf Hf Hf O O O O O O Hf Hf O O O O O O O Hf O O Hf O O O O O Hf O Hf O O O O O O O Hf O Hf O Hf Hf O O O Hf O Hf Hf O Ce Ac O O O O Ce O O Ce O O O O Ac O Ce Ce O Ce O O", "tags": "11100111110010101000110110011010100010101011100001110010100110110111010111121121121111111211121121112122112111212211122121112212122112112111221111111111111111111111111", "positions_angstrom": [[8.21, 0.474, 17.022], [3.653, 0.414, 14.723], [3.974, 10.195, 12.307], [3.596, 3.694, 6.82], [5.059, 10.08, 8.64], [2.286, 4.327, 14.448], [9.254, 2.939, 14.628], [0.05, 7.404, 13.36], [7.84, 2.308, 15.147], [0.537, 5.42, 19.791], [6.963, 6.134, 8.407], [6.933, 4.547, 8.698], [9.217, 7.578, 12.455], [4.485, 0.013, 5.43], [8.508, 0.233, 12.088], [4.47, 0.942, 7.944], [5.792, 9.408, 14.044], [0.477, 1.61, 8.087], [4.698, 9.013, 7.492], [1.615, 8.083, 7.279], [7.958, 3.696, 11.027], [10.297, 5.825, 9.531], [4.222, 6.594, 6.773], [10.409, 4.055, 11.486], [9.55, 8.506, 11.187], [10.227, 4.294, 7.429], [6.672, 10.283, 8.806], [3.861, 8.915, 11.32], [0.583, 10.31, 12.458], [5.058, 1.201, 6.427], [3.506, 5.172, 13.661], [3.952, 9.093, 6.028], [10.093, 0.161, 9.926], [4.401, 7.62, 5.492], [2.312, 8.982, 6.07], [0.42, 6.954, 7.206], [4.626, 5.48, 10.076], [8.428, 6.353, 7.705], [4.435, 3.858, 9.919], [5.656, 6.439, 7.515], [8.127, 8.25, 13.451], [4.059, 3.789, 8.368], [4.785, 10.594, 13.631], [3.683, 3.382, 11.276], [7.246, 3.277, 9.632], [4.502, 2.638, 5.976], [7.608, 0.792, 7.908], [0.862, 3.185, 7.904], [8.03, 2.126, 8.779], [5.644, 6.382, 10.93], [2.475, 8.224, 11.603], [0.806, 4.853, 10.392], [9.959, 5.845, 7.946], [2.048, 3.235, 6.804], [5.02, 7.749, 11.622], [10.395, 0.1, 8.341], [6.794, 6.866, 9.868], [1.39, 3.783, 9.331], [3.802, 5.15, 6.172], [4.248, 9.579, 9.909], [0.056, 4.783, 18.395], [8.996, 0.065, 7.478], [7.008, 10.184, 16.327], [8.964, 4.5, 12.005], [0.916, 9.347, 8.08], [9.865, 10.095, 11.402], [5.756, 2.867, 10.124], [6.002, 5.484, 12.237], [6.688, 1.162, 6.592], [1.876, 5.692, 11.194], [2.917, 7.122, 7.688], [8.728, 6.102, 11.982], [3.394, 2.776, 21.402], [8.276, 7.269, 18.713], [8.547, 7.989, 21.697], [6.207, 0.702, 25.527], [1.073, 3.397, 17.277], [0.998, 5.139, 13.944], [8.137, 6.478, 23.887], [0.444, 8.689, 18.565], [6.103, 1.953, 20.741], [9.401, 4.438, 23.146], [2.747, 3.44, 18.612], [9.277, 8.695, 19.749], [1.882, 6.741, 12.882], [10.05, 3.647, 15.848], [4.285, 4.797, 18.841], [5.123, 10.506, 20.679], [-0.421, 2.804, 22.042], [4.735, 6.279, 24.396], [5.829, 8.816, 21.693], [5.066, 2.689, 22.558], [6.102, 4.024, 18.476], [3.048, 9.87, 24.355], [7.773, 1.404, 19.796], [9.774, 6.394, 22.602], [7.074, 8.057, 23.181], [1.618, 6.62, 19.645], [1.681, 1.565, 16.376], [4.144, 8.579, 19.676], [6.12, 5.28, 25.371], [2.134, 10.38, 18.839], [-0.16, 7.979, 23.651], [4.967, 10.321, 24.336], [2.057, 8.651, 20.063], [4.194, 1.135, 19.148], [6.881, 3.145, 23.437], [3.113, 10.632, 21.39], [8.813, 10.498, 20.835], [2.985, 7.91, 21.937], [1.459, 2.942, 23.272], [0.365, 8.794, 21.116], [2.212, 1.013, 23.099], [5.533, 8.349, 24.507], [5.738, 6.46, 22.664], [4.748, 7.144, 21.048], [3.75, 5.348, 20.716], [5.853, 0.734, 22.72], [4.093, 4.565, 23.374], [10.082, 1.833, 13.84], [2.981, 7.01, 24.899], [2.407, 4.495, 22.324], [7.754, 1.878, 17.746], [2.307, 1.726, 19.891], [8.016, 9.736, 23.798], [9.36, 1.27, 23.242], [8.732, 3.046, 20.513], [8.372, 2.866, 25.476], [6.547, 10.171, 19.308], [1.308, 6.104, 22.864], [3.928, 1.756, 23.923], [7.867, 5.322, 19.082], [4.087, 8.996, 16.776], [7.649, 1.394, 24.357], [5.042, 2.26, 16.5], [9.664, 9.782, 22.615], [7.774, 4.521, 24.572], [9.621, 5.938, 20.498], [0.896, 1.403, 21.353], [6.075, 6.254, 19.685], [1.931, 8.137, 23.654], [0.926, 10.068, 23.403], [0.512, 10.534, 17.539], [6.641, 3.388, 16.506], [5.782, 1.357, 13.38], [9.222, 6.129, 15.502], [6.087, 8.165, 17.82], [2.6, 2.814, 13.923], [0.561, 1.868, 18.595], [4.097, 6.27, 17.575], [1.466, 9.582, 16.016], [4.888, 3.464, 13.057], [7.38, 7.053, 15.814], [2.993, 7.52, 14.477], [3.857, 0.664, 17.029], [5.915, 4.38, 14.888], [0.307, 6.903, 16.35], [8.034, 4.896, 17.186], [2.338, 4.435, 16.064], [5.534, 6.9, 14.212], [8.958, 10.266, 18.326], [7.795, 10.459, 14.012], [1.457, 0.766, 14.186], [0.96, 4.18, 20.817], [2.373, 7.611, 16.501], [9.494, 0.394, 16.022], [8.771, 4.148, 13.598]]}, "run_times": ["melt and quench of 2 cells with the learned potential PET-MAD, 64 runs (167 atoms): 2,176 to 5,663 s each on 4 vCPUs (AMD EPYC, Intel Xeon).", "r²SCAN relaxation, 126 runs (167 atoms): 623 to 8,731 s each on 16 vCPUs (AMD EPYC, Intel Xeon).", "HSE06 single point, 4 runs (167 atoms): 1,169 to 1,828 s each on 16 vCPUs (AMD EPYC, Intel Xeon).", "r²SCAN relaxation, with no result as it passed its time limit: 21,604 s on 16 vCPUs (Intel Xeon)."]}